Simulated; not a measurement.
{"series": "Quadrupole couplings: oxygen vacancies in amorphous In–Ga–Zn oxide (In:Ga:Zn = 4:2:3)", "what_changes": "the site", "about": "These values are gathered from the members' own records, and the series may have further members that aren't given here. A pair of members is compared in the methods that have both. The methods disagree on it if two put it in opposite orders, each by more than any stated margin, and it's otherwise too close to tell if one is within that margin. Signs are counted likewise. A percentage is null where the mean size is within the margin. Agreement between methods doesn't show that they're right.", "quantities": [{"quantity": "the size of ⁷¹Ga's C_Q at a metal with a share of the trapped electrons at charge 0, in MHz", "methods_and_checks": ["Plane-wave PAW DFT in VASP 6.6.1, with the potentials In_d, Ga_d_GW, Zn, O and H, at 450 eV, in a periodic amorphous cell of about 72 metal atoms, made self-consistent at the one k-point (¼, ¼, ¼). Each run begins with a rough one in PBEsol, which in a charged cell gives a BRMIX warning, as it starts from neutral atoms. Every run is a single point at a structure that r²SCAN relaxed in our DFT code, in a cell that a learned potential had quenched. A defect's structure is a minimum from a search about one site. It needn't be the lowest there, nor its charge the stable one. The cell has one defect for about 100 O, and a uniform background cancels any charge. Its O are matched to the perfect film's by the least movement, which also names any vacant site, and a distance from the defect is from the nearest of that site and its H. r²SCAN and LAK are meta-GGAs, and HSE06 is a screened hybrid. A quadrupole coupling, as NMR sees it, is C_Q = eQV_zz/h, where V_zz is the largest principal value in size of the electric field gradient at the nucleus, with the atoms at rest and no spin. η is that tensor's asymmetry, from 0 to 1, and near 1 the sign of C_Q means little. Q is 2.85783 for ²H, −25.58 for ¹⁷O, 772 for ¹¹⁵In, 107 for ⁷¹Ga and 122 for ⁶⁷Zn, in mb (Pyykkö, Mol. The cores are frozen, so their polarisation is left out. The atoms described are any H, any hydroxyl's O, the nearest metal to any H on metal and, where electrons are trapped, the nearby metal or pair of metals whose spheres gain most s electrons in r²SCAN. Beside an H, those must also match the metals that hold the electrons in our DFT code. If that leaves no O or no metal, the most changed one is added, which is that within 4 Å whose 1s level the defect moves most, up or down. In, Ga and Zn count as bonded to O within 2.65, 2.35 and 2.5 Å, and to H within 2.45, 2.2 and 2.25, and H to O within 1.3. Against PySCF's r²SCAN with all electrons in 11 small molecules, the gradients at In, Ga and Zn were on average 10 to 12% too small with the usual potentials, and 2 to 4% with semicore ones, which free the next s and p shells. With either they were about 4% too small at O, and 3% too large at H. In four cells of amorphous InGaZnO₄, semicore potentials raised In's by 10%, Ga's by 9% and Zn's by 4%. No value here is corrected for that. In five defects' cells with the usual potentials, a cutoff of 600 eV or four k-points moved an element's in r²SCAN by under 1% on average. No larger cell was tried, and no second code has repeated a film. Against seven measured couplings of Zn, Ga and O in crystalline oxides and hydroxides, r²SCAN's median miss was 20%, which misses our bar of 15%, LAK's 20% and HSE06's 18%. r²SCAN's were 20 to 26% too small at three Ga, 43% at the one Zn, and up to 17% too large at three O. With semicore potentials, which we tried afterwards, its median miss was 18%. We found none at In or H, or in a film."], "members": [{"member": "cell 1, site 120, Ga 44 (3 O)", "r²SCAN": 25.4, "HSE06": 26.3}, {"member": "cell 1, site 121, Ga 37 (4 O)", "note": "Its form is shallow in r²SCAN, and may ionise in a larger cell.", "r²SCAN": 10.0, "LAK": 9.4, "HSE06": 10.3}, {"member": "cell 1, site 121, Ga 46 (3 O)", "note": "Its form is shallow in r²SCAN, and may ionise in a larger cell.", "r²SCAN": 16.1, "HSE06": 16.8}, {"member": "cell 1, site 167, Ga 38 (3 O)", "r²SCAN": 15.0, "LAK": 14.3, "HSE06": 15.9}, {"member": "cell 1, site 87, Ga 36 (3 O)", "r²SCAN": 23.7, "LAK": 24.4}, {"member": "cell 2, site 107, Ga 42 (3 O)", "r²SCAN": 12.0, "LAK": 13.4, "HSE06": 13.1}, {"member": "cell 5, site 96, Ga 39 (4 O)"}, {"member": "cell 6, site 136, Ga 44 (3 O)", "r²SCAN": 12.3, "LAK": 13.7}, {"member": "cell 6, site 86, Ga 47 (3 O)"}]}, {"quantity": "the size of ¹⁷O's C_Q at the most changed O within 4 Å at charge +2, in MHz", "methods_and_checks": ["Plane-wave PAW DFT in VASP 6.6.1, with the potentials In_d, Ga_d_GW, Zn, O and H, at 450 eV, in a periodic amorphous cell of about 72 metal atoms, made self-consistent at the one k-point (¼, ¼, ¼). Each run begins with a rough one in PBEsol, which in a charged cell gives a BRMIX warning, as it starts from neutral atoms. Every run is a single point at a structure that r²SCAN relaxed in our DFT code, in a cell that a learned potential had quenched. A defect's structure is a minimum from a search about one site. It needn't be the lowest there, nor its charge the stable one. The cell has one defect for about 100 O, and a uniform background cancels any charge. Its O are matched to the perfect film's by the least movement, which also names any vacant site, and a distance from the defect is from the nearest of that site and its H. r²SCAN and LAK are meta-GGAs, and HSE06 is a screened hybrid. A quadrupole coupling, as NMR sees it, is C_Q = eQV_zz/h, where V_zz is the largest principal value in size of the electric field gradient at the nucleus, with the atoms at rest and no spin. η is that tensor's asymmetry, from 0 to 1, and near 1 the sign of C_Q means little. Q is 2.85783 for ²H, −25.58 for ¹⁷O, 772 for ¹¹⁵In, 107 for ⁷¹Ga and 122 for ⁶⁷Zn, in mb (Pyykkö, Mol. The cores are frozen, so their polarisation is left out. The atoms described are any H, any hydroxyl's O, the nearest metal to any H on metal and, where electrons are trapped, the nearby metal or pair of metals whose spheres gain most s electrons in r²SCAN. Beside an H, those must also match the metals that hold the electrons in our DFT code. If that leaves no O or no metal, the most changed one is added, which is that within 4 Å whose 1s level the defect moves most, up or down. In, Ga and Zn count as bonded to O within 2.65, 2.35 and 2.5 Å, and to H within 2.45, 2.2 and 2.25, and H to O within 1.3. Against PySCF's r²SCAN with all electrons in 11 small molecules, the gradients at In, Ga and Zn were on average 10 to 12% too small with the usual potentials, and 2 to 4% with semicore ones, which free the next s and p shells. With either they were about 4% too small at O, and 3% too large at H. In four cells of amorphous InGaZnO₄, semicore potentials raised In's by 10%, Ga's by 9% and Zn's by 4%. No value here is corrected for that. In five defects' cells with the usual potentials, a cutoff of 600 eV or four k-points moved an element's in r²SCAN by under 1% on average. No larger cell was tried, and no second code has repeated a film. Against seven measured couplings of Zn, Ga and O in crystalline oxides and hydroxides, r²SCAN's median miss was 20%, which misses our bar of 15%, LAK's 20% and HSE06's 18%. r²SCAN's were 20 to 26% too small at three Ga, 43% at the one Zn, and up to 17% too large at three O. With semicore potentials, which we tried afterwards, its median miss was 18%. We found none at In or H, or in a film."], "members": [{"member": "cell 1, site 120, O 111 (In3)", "note": "Its form relaxes to another structure in HSE06.", "r²SCAN": 4.78, "HSE06": 5.07}, {"member": "cell 1, site 121, O 125 (InGa2Zn)", "LAK": 2.58, "HSE06": 2.91}, {"r²SCAN": 4.62, "LAK": 4.25, "HSE06": 4.86}, {"member": "cell 1, site 87, O 74 (In4)", "r²SCAN": 1.47, "LAK": 1.38, "HSE06": 1.56}, {"member": "cell 2, site 107, O 103 (InGa2Zn)", "note": "Its form leaves a lasting rearrangement of the film.", "r²SCAN": 3.38, "LAK": 3.12, "HSE06": 3.56}, {"note": "Its form leaves a lasting rearrangement of the film.", "r²SCAN": 2.94, "HSE06": 3.01}, {"member": "cell 2, site 73, O 92 (GaZn3)", "r²SCAN": 1.98, "LAK": 1.86, "HSE06": 2.06}, {"member": "cell 2, site 78, O 126 (In3Zn)", "LAK": 2.83, "HSE06": 3.1}, {"member": "cell 3, site 123, O 82 (InGaZn)", "r²SCAN": 5.85, "LAK": 5.49, "HSE06": 6.05}, {"r²SCAN": 3.67, "LAK": 3.5, "HSE06": 3.85}, {"r²SCAN": 5.34, "LAK": 4.84, "HSE06": 5.71}, {"member": "cell 4, site 127, O 143 (Ga3)", "r²SCAN": 5.88, "LAK": 5.49, "HSE06": 6.1}, {"member": "cell 4, site 132, O 104 (InZn3)", "r²SCAN": 3.03, "LAK": 2.87, "HSE06": 3.11}, {"note": "Its form relaxes to another structure in HSE06.", "r²SCAN": 4.47, "LAK": 4.13, "HSE06": 4.68}, {"member": "cell 4, site 80, O 72 (In2Zn2)", "note": "Its form lies over another that a wider search found at its site.", "r²SCAN": 3.11, "LAK": 2.91, "HSE06": 3.25}, {"r²SCAN": 1.99, "LAK": 1.95, "HSE06": 2.09}, {"member": "cell 5, site 72, O 72 (In3)", "r²SCAN": 5.6, "LAK": 5.28, "HSE06": 5.82}, {"member": "cell 5, site 96, O 154 (In2GaZn)", "r²SCAN": 2.7, "LAK": 2.58, "HSE06": 2.86}, {"member": "cell 6, site 136, O 91 (InZn2)", "r²SCAN": 4.02, "LAK": 3.72, "HSE06": 4.27}, {"note": "Its form leaves a lasting rearrangement of the film.", "r²SCAN": 1.35, "LAK": 1.27, "HSE06": 1.43}, {"member": "cell 6, site 86, O 76 (In2GaZn)", "note": "Its form lies over another that a wider search found at its site. Its form relaxes to another structure in HSE06.", "r²SCAN": 1.45, "LAK": 1.33, "HSE06": 1.6}, {"member": "cell 6, site 86, from a later search, O 76 (In2GaZn)", "r²SCAN": 1.97, "LAK": 1.82, "HSE06": 2.07}, {"note": "Its form leaves a lasting rearrangement of the film.", "r²SCAN": 3.47, "LAK": 3.34, "HSE06": 3.63}]}, {"quantity": "the size of ¹⁷O's C_Q at the most changed O within 4 Å at charge 0, in MHz", "methods_and_checks": ["Plane-wave PAW DFT in VASP 6.6.1, with the potentials In_d, Ga_d_GW, Zn, O and H, at 450 eV, in a periodic amorphous cell of about 72 metal atoms, made self-consistent at the one k-point (¼, ¼, ¼). Each run begins with a rough one in PBEsol, which in a charged cell gives a BRMIX warning, as it starts from neutral atoms. Every run is a single point at a structure that r²SCAN relaxed in our DFT code, in a cell that a learned potential had quenched. A defect's structure is a minimum from a search about one site. It needn't be the lowest there, nor its charge the stable one. The cell has one defect for about 100 O, and a uniform background cancels any charge. Its O are matched to the perfect film's by the least movement, which also names any vacant site, and a distance from the defect is from the nearest of that site and its H. r²SCAN and LAK are meta-GGAs, and HSE06 is a screened hybrid. A quadrupole coupling, as NMR sees it, is C_Q = eQV_zz/h, where V_zz is the largest principal value in size of the electric field gradient at the nucleus, with the atoms at rest and no spin. η is that tensor's asymmetry, from 0 to 1, and near 1 the sign of C_Q means little. Q is 2.85783 for ²H, −25.58 for ¹⁷O, 772 for ¹¹⁵In, 107 for ⁷¹Ga and 122 for ⁶⁷Zn, in mb (Pyykkö, Mol. The cores are frozen, so their polarisation is left out. The atoms described are any H, any hydroxyl's O, the nearest metal to any H on metal and, where electrons are trapped, the nearby metal or pair of metals whose spheres gain most s electrons in r²SCAN. Beside an H, those must also match the metals that hold the electrons in our DFT code. If that leaves no O or no metal, the most changed one is added, which is that within 4 Å whose 1s level the defect moves most, up or down. In, Ga and Zn count as bonded to O within 2.65, 2.35 and 2.5 Å, and to H within 2.45, 2.2 and 2.25, and H to O within 1.3. Against PySCF's r²SCAN with all electrons in 11 small molecules, the gradients at In, Ga and Zn were on average 10 to 12% too small with the usual potentials, and 2 to 4% with semicore ones, which free the next s and p shells. With either they were about 4% too small at O, and 3% too large at H. In four cells of amorphous InGaZnO₄, semicore potentials raised In's by 10%, Ga's by 9% and Zn's by 4%. No value here is corrected for that. In five defects' cells with the usual potentials, a cutoff of 600 eV or four k-points moved an element's in r²SCAN by under 1% on average. No larger cell was tried, and no second code has repeated a film. Against seven measured couplings of Zn, Ga and O in crystalline oxides and hydroxides, r²SCAN's median miss was 20%, which misses our bar of 15%, LAK's 20% and HSE06's 18%. r²SCAN's were 20 to 26% too small at three Ga, 43% at the one Zn, and up to 17% too large at three O. With semicore potentials, which we tried afterwards, its median miss was 18%. We found none at In or H, or in a film."], "members": [{"r²SCAN": 4.69, "LAK": 4.25, "HSE06": 4.99}, {"note": "Its form is shallow in r²SCAN, and may ionise in a larger cell.", "r²SCAN": 2.03, "LAK": 1.94}, {"member": "cell 1, site 167, O 88 (In3Ga)", "r²SCAN": 3.86, "LAK": 3.62, "HSE06": 4.06}, {"member": "cell 1, site 87, O 154 (InGaZn)", "r²SCAN": 4.9, "LAK": 4.66, "HSE06": 5.06}, {"r²SCAN": 4.48, "LAK": 4.29, "HSE06": 4.7}, {"member": "cell 2, site 78, O 145 (In2Zn)", "r²SCAN": 3.53, "HSE06": 3.78}, {"member": "cell 3, site 123, O 118 (In2Zn2)", "note": "Its form is shallow in r²SCAN, and may ionise in a larger cell. Its form leaves a lasting rearrangement of the film.", "r²SCAN": 2.99, "LAK": 2.94, "HSE06": 3.3}, {"note": "Its form is shallow in r²SCAN, and may ionise in a larger cell.", "LAK": 2.48, "HSE06": 2.68}, {"member": "cell 4, site 132, O 92 (In3Zn)", "note": "Its form is shallow in r²SCAN, and may ionise in a larger cell.", "r²SCAN": 2.33, "LAK": 2.15, "HSE06": 2.66}, {"member": "cell 4, site 166, O 74 (InZn3)", "note": "Its form is shallow in r²SCAN, and may ionise in a larger cell.", "r²SCAN": 3.32, "LAK": 3.04, "HSE06": 3.34}, {"member": "cell 5, site 72, O 83 (In4)"}, {"member": "cell 5, site 96, O 161 (InGa2Zn)", "r²SCAN": 2.75, "LAK": 2.67, "HSE06": 2.88}, {"member": "cell 6, site 136, O 79 (In2GaZn)", "r²SCAN": 1.69, "LAK": 1.54, "HSE06": 1.83}, {"r²SCAN": 2.15, "LAK": 2.04, "HSE06": 2.33}, {"member": "cell 6, site 86, O 126 (In2GaZn)", "r²SCAN": 2.14, "LAK": 2.07, "HSE06": 2.05}, {"r²SCAN": 3.5, "LAK": 3.3, "HSE06": 3.69}]}, {"quantity": "the size of ⁶⁷Zn's C_Q at the most changed metal within 4 Å at charge +2, in MHz", "methods_and_checks": ["Plane-wave PAW DFT in VASP 6.6.1, with the potentials In_d, Ga_d_GW, Zn, O and H, at 450 eV, in a periodic amorphous cell of about 72 metal atoms, made self-consistent at the one k-point (¼, ¼, ¼). Each run begins with a rough one in PBEsol, which in a charged cell gives a BRMIX warning, as it starts from neutral atoms. Every run is a single point at a structure that r²SCAN relaxed in our DFT code, in a cell that a learned potential had quenched. A defect's structure is a minimum from a search about one site. It needn't be the lowest there, nor its charge the stable one. The cell has one defect for about 100 O, and a uniform background cancels any charge. Its O are matched to the perfect film's by the least movement, which also names any vacant site, and a distance from the defect is from the nearest of that site and its H. r²SCAN and LAK are meta-GGAs, and HSE06 is a screened hybrid. A quadrupole coupling, as NMR sees it, is C_Q = eQV_zz/h, where V_zz is the largest principal value in size of the electric field gradient at the nucleus, with the atoms at rest and no spin. η is that tensor's asymmetry, from 0 to 1, and near 1 the sign of C_Q means little. Q is 2.85783 for ²H, −25.58 for ¹⁷O, 772 for ¹¹⁵In, 107 for ⁷¹Ga and 122 for ⁶⁷Zn, in mb (Pyykkö, Mol. The cores are frozen, so their polarisation is left out. The atoms described are any H, any hydroxyl's O, the nearest metal to any H on metal and, where electrons are trapped, the nearby metal or pair of metals whose spheres gain most s electrons in r²SCAN. Beside an H, those must also match the metals that hold the electrons in our DFT code. If that leaves no O or no metal, the most changed one is added, which is that within 4 Å whose 1s level the defect moves most, up or down. In, Ga and Zn count as bonded to O within 2.65, 2.35 and 2.5 Å, and to H within 2.45, 2.2 and 2.25, and H to O within 1.3. Against PySCF's r²SCAN with all electrons in 11 small molecules, the gradients at In, Ga and Zn were on average 10 to 12% too small with the usual potentials, and 2 to 4% with semicore ones, which free the next s and p shells. With either they were about 4% too small at O, and 3% too large at H. In four cells of amorphous InGaZnO₄, semicore potentials raised In's by 10%, Ga's by 9% and Zn's by 4%. No value here is corrected for that. In five defects' cells with the usual potentials, a cutoff of 600 eV or four k-points moved an element's in r²SCAN by under 1% on average. No larger cell was tried, and no second code has repeated a film. Against seven measured couplings of Zn, Ga and O in crystalline oxides and hydroxides, r²SCAN's median miss was 20%, which misses our bar of 15%, LAK's 20% and HSE06's 18%. r²SCAN's were 20 to 26% too small at three Ga, 43% at the one Zn, and up to 17% too large at three O. With semicore potentials, which we tried afterwards, its median miss was 18%. We found none at In or H, or in a film."], "members": [{"member": "cell 1, site 120, Zn 65 (4 O)", "note": "Its form relaxes to another structure in HSE06.", "r²SCAN": 19.3, "LAK": 19.7, "HSE06": 19.6}, {"member": "cell 1, site 121, Zn 69 (4 O)", "r²SCAN": 33.3, "LAK": 33.9, "HSE06": 33.7}, {"member": "cell 1, site 167, Zn 68 (4 O)", "r²SCAN": 32.6, "LAK": 33.3, "HSE06": 32.8}, {"member": "cell 2, site 107, Zn 51 (3 O)", "note": "Its form leaves a lasting rearrangement of the film.", "r²SCAN": 59.6, "LAK": 60.5, "HSE06": 60.0}, {"member": "cell 2, site 73, Zn 64 (4 O)", "LAK": 12.3, "HSE06": 12.6}, {"member": "cell 2, site 78, Zn 67 (4 O)", "r²SCAN": 36.4, "LAK": 37.1, "HSE06": 36.8}, {"member": "cell 3, site 123, Zn 49 (3 O)", "r²SCAN": 54.3, "LAK": 55.2, "HSE06": 55.0}, {"member": "cell 4, site 132, Zn 63 (4 O)", "r²SCAN": 37.2, "LAK": 37.9, "HSE06": 37.5}, {"member": "cell 4, site 166, Zn 55 (3 O)", "note": "Its form relaxes to another structure in HSE06.", "r²SCAN": 48.7, "LAK": 49.5, "HSE06": 49.6}, {"r²SCAN": 17.4, "LAK": 17.8, "HSE06": 17.7}, {"member": "cell 6, site 136, Zn 71 (4 O)", "r²SCAN": 42.1, "LAK": 42.9, "HSE06": 42.5}]}, {"quantity": "the size of ¹¹⁵In's C_Q at a metal with a share of the trapped electrons at charge 0, in MHz", "methods_and_checks": ["Plane-wave PAW DFT in VASP 6.6.1, with the potentials In_d, Ga_d_GW, Zn, O and H, at 450 eV, in a periodic amorphous cell of about 72 metal atoms, made self-consistent at the one k-point (¼, ¼, ¼). Each run begins with a rough one in PBEsol, which in a charged cell gives a BRMIX warning, as it starts from neutral atoms. Every run is a single point at a structure that r²SCAN relaxed in our DFT code, in a cell that a learned potential had quenched. A defect's structure is a minimum from a search about one site. It needn't be the lowest there, nor its charge the stable one. The cell has one defect for about 100 O, and a uniform background cancels any charge. Its O are matched to the perfect film's by the least movement, which also names any vacant site, and a distance from the defect is from the nearest of that site and its H. r²SCAN and LAK are meta-GGAs, and HSE06 is a screened hybrid. A quadrupole coupling, as NMR sees it, is C_Q = eQV_zz/h, where V_zz is the largest principal value in size of the electric field gradient at the nucleus, with the atoms at rest and no spin. η is that tensor's asymmetry, from 0 to 1, and near 1 the sign of C_Q means little. Q is 2.85783 for ²H, −25.58 for ¹⁷O, 772 for ¹¹⁵In, 107 for ⁷¹Ga and 122 for ⁶⁷Zn, in mb (Pyykkö, Mol. The cores are frozen, so their polarisation is left out. The atoms described are any H, any hydroxyl's O, the nearest metal to any H on metal and, where electrons are trapped, the nearby metal or pair of metals whose spheres gain most s electrons in r²SCAN. Beside an H, those must also match the metals that hold the electrons in our DFT code. If that leaves no O or no metal, the most changed one is added, which is that within 4 Å whose 1s level the defect moves most, up or down. In, Ga and Zn count as bonded to O within 2.65, 2.35 and 2.5 Å, and to H within 2.45, 2.2 and 2.25, and H to O within 1.3. Against PySCF's r²SCAN with all electrons in 11 small molecules, the gradients at In, Ga and Zn were on average 10 to 12% too small with the usual potentials, and 2 to 4% with semicore ones, which free the next s and p shells. With either they were about 4% too small at O, and 3% too large at H. In four cells of amorphous InGaZnO₄, semicore potentials raised In's by 10%, Ga's by 9% and Zn's by 4%. No value here is corrected for that. In five defects' cells with the usual potentials, a cutoff of 600 eV or four k-points moved an element's in r²SCAN by under 1% on average. No larger cell was tried, and no second code has repeated a film. Against seven measured couplings of Zn, Ga and O in crystalline oxides and hydroxides, r²SCAN's median miss was 20%, which misses our bar of 15%, LAK's 20% and HSE06's 18%. r²SCAN's were 20 to 26% too small at three Ga, 43% at the one Zn, and up to 17% too large at three O. With semicore potentials, which we tried afterwards, its median miss was 18%. We found none at In or H, or in a film."], "members": [{"member": "cell 1, site 167, In 27 (5 O)", "r²SCAN": 217.0, "LAK": 222.0, "HSE06": 230.0}, {"member": "cell 1, site 87, In 19 (4 O)", "r²SCAN": 344.0, "LAK": 356.0, "HSE06": 368.0}, {"r²SCAN": 240.0, "LAK": 253.0, "HSE06": 260.0}, {"r²SCAN": 87.0, "LAK": 89.0}, {"member": "cell 2, site 73, In 21 (5 O)", "r²SCAN": 221.0, "LAK": 226.0, "HSE06": 236.0}, {"member": "cell 2, site 73, In 6 (3 O)", "r²SCAN": 204.0, "LAK": 223.0, "HSE06": 223.0}, {"member": "cell 2, site 78, In 20 (4 O)", "r²SCAN": 299.0, "LAK": 309.0, "HSE06": 316.0}, {"member": "cell 2, site 78, In 28 (4 O)", "r²SCAN": 141.0, "LAK": 161.0, "HSE06": 153.0}, {"member": "cell 3, site 123, In 22 (4 O)", "note": "Its form is shallow in r²SCAN, and may ionise in a larger cell. Its form leaves a lasting rearrangement of the film.", "r²SCAN": 279.0, "LAK": 287.0, "HSE06": 293.0}, {"r²SCAN": 276.0, "LAK": 288.0, "HSE06": 297.0}, {"member": "cell 4, site 127, In 15 (5 O)", "note": "Its form is shallow in r²SCAN, and may ionise in a larger cell.", "r²SCAN": 99.0, "LAK": 103.0, "HSE06": 106.0}, {"member": "cell 4, site 127, In 4 (5 O)", "note": "Its form is shallow in r²SCAN, and may ionise in a larger cell.", "r²SCAN": 221.0, "LAK": 225.0, "HSE06": 237.0}, {"member": "cell 4, site 132, In 24 (5 O)", "note": "Its form is shallow in r²SCAN, and may ionise in a larger cell.", "r²SCAN": 128.0, "LAK": 109.0}, {"member": "cell 4, site 132, In 6 (4 O)", "note": "Its form is shallow in r²SCAN, and may ionise in a larger cell.", "r²SCAN": 253.0, "LAK": 259.0, "HSE06": 270.0}, {"member": "cell 4, site 166, In 16 (4 O)", "note": "Its form is shallow in r²SCAN, and may ionise in a larger cell.", "r²SCAN": 230.0, "LAK": 225.0, "HSE06": 236.0}, {"member": "cell 4, site 80, In 28 (4 O)", "r²SCAN": 269.0, "LAK": 272.0, "HSE06": 286.0}, {"r²SCAN": 132.0, "LAK": 132.0, "HSE06": 139.0}, {"r²SCAN": 193.0, "LAK": 205.0, "HSE06": 210.0}, {"member": "cell 5, site 72, In 1 (3 O)", "r²SCAN": 268.0, "LAK": 273.0, "HSE06": 286.0}, {"member": "cell 5, site 72, In 12 (5 O)", "r²SCAN": 85.0, "LAK": 88.0, "HSE06": 87.0}, {"member": "cell 5, site 95, In 10 (3 O)", "r²SCAN": 314.0, "LAK": 318.0, "HSE06": 332.0}, {"member": "cell 5, site 96, In 19 (5 O)", "r²SCAN": 227.0, "LAK": 241.0, "HSE06": 249.0}, {"member": "cell 6, site 136, In 0 (4 O)", "r²SCAN": 351.0, "LAK": 362.0, "HSE06": 375.0}, {"member": "cell 6, site 97, In 20 (3 O)", "r²SCAN": 453.0, "LAK": 460.0, "HSE06": 478.0}]}, {"quantity": "the size of ¹¹⁵In's C_Q at the most changed metal within 4 Å at charge +2, in MHz", "methods_and_checks": ["Plane-wave PAW DFT in VASP 6.6.1, with the potentials In_d, Ga_d_GW, Zn, O and H, at 450 eV, in a periodic amorphous cell of about 72 metal atoms, made self-consistent at the one k-point (¼, ¼, ¼). Each run begins with a rough one in PBEsol, which in a charged cell gives a BRMIX warning, as it starts from neutral atoms. Every run is a single point at a structure that r²SCAN relaxed in our DFT code, in a cell that a learned potential had quenched. A defect's structure is a minimum from a search about one site. It needn't be the lowest there, nor its charge the stable one. The cell has one defect for about 100 O, and a uniform background cancels any charge. Its O are matched to the perfect film's by the least movement, which also names any vacant site, and a distance from the defect is from the nearest of that site and its H. r²SCAN and LAK are meta-GGAs, and HSE06 is a screened hybrid. A quadrupole coupling, as NMR sees it, is C_Q = eQV_zz/h, where V_zz is the largest principal value in size of the electric field gradient at the nucleus, with the atoms at rest and no spin. η is that tensor's asymmetry, from 0 to 1, and near 1 the sign of C_Q means little. Q is 2.85783 for ²H, −25.58 for ¹⁷O, 772 for ¹¹⁵In, 107 for ⁷¹Ga and 122 for ⁶⁷Zn, in mb (Pyykkö, Mol. The cores are frozen, so their polarisation is left out. The atoms described are any H, any hydroxyl's O, the nearest metal to any H on metal and, where electrons are trapped, the nearby metal or pair of metals whose spheres gain most s electrons in r²SCAN. Beside an H, those must also match the metals that hold the electrons in our DFT code. If that leaves no O or no metal, the most changed one is added, which is that within 4 Å whose 1s level the defect moves most, up or down. In, Ga and Zn count as bonded to O within 2.65, 2.35 and 2.5 Å, and to H within 2.45, 2.2 and 2.25, and H to O within 1.3. Against PySCF's r²SCAN with all electrons in 11 small molecules, the gradients at In, Ga and Zn were on average 10 to 12% too small with the usual potentials, and 2 to 4% with semicore ones, which free the next s and p shells. With either they were about 4% too small at O, and 3% too large at H. In four cells of amorphous InGaZnO₄, semicore potentials raised In's by 10%, Ga's by 9% and Zn's by 4%. No value here is corrected for that. In five defects' cells with the usual potentials, a cutoff of 600 eV or four k-points moved an element's in r²SCAN by under 1% on average. No larger cell was tried, and no second code has repeated a film. Against seven measured couplings of Zn, Ga and O in crystalline oxides and hydroxides, r²SCAN's median miss was 20%, which misses our bar of 15%, LAK's 20% and HSE06's 18%. r²SCAN's were 20 to 26% too small at three Ga, 43% at the one Zn, and up to 17% too large at three O. With semicore potentials, which we tried afterwards, its median miss was 18%. We found none at In or H, or in a film."], "members": [{"member": "cell 1, site 87, In 3 (5 O)", "r²SCAN": 277.0, "LAK": 272.0, "HSE06": 295.0}, {"note": "Its form leaves a lasting rearrangement of the film.", "r²SCAN": 360.0, "LAK": 358.0, "HSE06": 385.0}, {"r²SCAN": 166.0, "LAK": 164.0, "HSE06": 181.0}, {"member": "cell 3, site 76, In 27 (5 O)", "r²SCAN": 232.0, "LAK": 228.0, "HSE06": 248.0}, {"member": "cell 4, site 80, In 19 (4 O)", "note": "Its form lies over another that a wider search found at its site.", "r²SCAN": 198.0, "LAK": 196.0, "HSE06": 211.0}, {"member": "cell 5, site 72, In 12 (5 O)", "r²SCAN": 211.0, "LAK": 206.0, "HSE06": 219.0}, {"member": "cell 5, site 96, In 19 (5 O)", "r²SCAN": 225.0, "LAK": 222.0, "HSE06": 239.0}, {"note": "Its form leaves a lasting rearrangement of the film.", "r²SCAN": 240.0, "LAK": 236.0, "HSE06": 254.0}, {"member": "cell 6, site 86, from a later search, In 18 (5 O)", "r²SCAN": 239.0, "LAK": 236.0, "HSE06": 256.0}, {"member": "cell 6, site 97, In 20 (4 O)", "note": "Its form leaves a lasting rearrangement of the film.", "r²SCAN": 206.0, "LAK": 202.0, "HSE06": 222.0}]}, {"quantity": "the size of ⁶⁷Zn's C_Q at a metal with a share of the trapped electrons at charge 0, in MHz", "methods_and_checks": ["Plane-wave PAW DFT in VASP 6.6.1, with the potentials In_d, Ga_d_GW, Zn, O and H, at 450 eV, in a periodic amorphous cell of about 72 metal atoms, made self-consistent at the one k-point (¼, ¼, ¼). Each run begins with a rough one in PBEsol, which in a charged cell gives a BRMIX warning, as it starts from neutral atoms. Every run is a single point at a structure that r²SCAN relaxed in our DFT code, in a cell that a learned potential had quenched. A defect's structure is a minimum from a search about one site. It needn't be the lowest there, nor its charge the stable one. The cell has one defect for about 100 O, and a uniform background cancels any charge. Its O are matched to the perfect film's by the least movement, which also names any vacant site, and a distance from the defect is from the nearest of that site and its H. r²SCAN and LAK are meta-GGAs, and HSE06 is a screened hybrid. A quadrupole coupling, as NMR sees it, is C_Q = eQV_zz/h, where V_zz is the largest principal value in size of the electric field gradient at the nucleus, with the atoms at rest and no spin. η is that tensor's asymmetry, from 0 to 1, and near 1 the sign of C_Q means little. Q is 2.85783 for ²H, −25.58 for ¹⁷O, 772 for ¹¹⁵In, 107 for ⁷¹Ga and 122 for ⁶⁷Zn, in mb (Pyykkö, Mol. The cores are frozen, so their polarisation is left out. The atoms described are any H, any hydroxyl's O, the nearest metal to any H on metal and, where electrons are trapped, the nearby metal or pair of metals whose spheres gain most s electrons in r²SCAN. Beside an H, those must also match the metals that hold the electrons in our DFT code. If that leaves no O or no metal, the most changed one is added, which is that within 4 Å whose 1s level the defect moves most, up or down. In, Ga and Zn count as bonded to O within 2.65, 2.35 and 2.5 Å, and to H within 2.45, 2.2 and 2.25, and H to O within 1.3. Against PySCF's r²SCAN with all electrons in 11 small molecules, the gradients at In, Ga and Zn were on average 10 to 12% too small with the usual potentials, and 2 to 4% with semicore ones, which free the next s and p shells. With either they were about 4% too small at O, and 3% too large at H. In four cells of amorphous InGaZnO₄, semicore potentials raised In's by 10%, Ga's by 9% and Zn's by 4%. No value here is corrected for that. In five defects' cells with the usual potentials, a cutoff of 600 eV or four k-points moved an element's in r²SCAN by under 1% on average. No larger cell was tried, and no second code has repeated a film. Against seven measured couplings of Zn, Ga and O in crystalline oxides and hydroxides, r²SCAN's median miss was 20%, which misses our bar of 15%, LAK's 20% and HSE06's 18%. r²SCAN's were 20 to 26% too small at three Ga, 43% at the one Zn, and up to 17% too large at three O. With semicore potentials, which we tried afterwards, its median miss was 18%. We found none at In or H, or in a film."], "members": [{"r²SCAN": 16.2, "HSE06": 17.1}, {"r²SCAN": 17.6, "LAK": 18.4, "HSE06": 18.5}, {"r²SCAN": 28.7, "LAK": 29.7, "HSE06": 30.0}]}, {"quantity": "the size of ⁷¹Ga's C_Q at the most changed metal within 4 Å at charge +2, in MHz", "methods_and_checks": ["Plane-wave PAW DFT in VASP 6.6.1, with the potentials In_d, Ga_d_GW, Zn, O and H, at 450 eV, in a periodic amorphous cell of about 72 metal atoms, made self-consistent at the one k-point (¼, ¼, ¼). Each run begins with a rough one in PBEsol, which in a charged cell gives a BRMIX warning, as it starts from neutral atoms. Every run is a single point at a structure that r²SCAN relaxed in our DFT code, in a cell that a learned potential had quenched. A defect's structure is a minimum from a search about one site. It needn't be the lowest there, nor its charge the stable one. The cell has one defect for about 100 O, and a uniform background cancels any charge. Its O are matched to the perfect film's by the least movement, which also names any vacant site, and a distance from the defect is from the nearest of that site and its H. r²SCAN and LAK are meta-GGAs, and HSE06 is a screened hybrid. A quadrupole coupling, as NMR sees it, is C_Q = eQV_zz/h, where V_zz is the largest principal value in size of the electric field gradient at the nucleus, with the atoms at rest and no spin. η is that tensor's asymmetry, from 0 to 1, and near 1 the sign of C_Q means little. Q is 2.85783 for ²H, −25.58 for ¹⁷O, 772 for ¹¹⁵In, 107 for ⁷¹Ga and 122 for ⁶⁷Zn, in mb (Pyykkö, Mol. The cores are frozen, so their polarisation is left out. The atoms described are any H, any hydroxyl's O, the nearest metal to any H on metal and, where electrons are trapped, the nearby metal or pair of metals whose spheres gain most s electrons in r²SCAN. Beside an H, those must also match the metals that hold the electrons in our DFT code. If that leaves no O or no metal, the most changed one is added, which is that within 4 Å whose 1s level the defect moves most, up or down. In, Ga and Zn count as bonded to O within 2.65, 2.35 and 2.5 Å, and to H within 2.45, 2.2 and 2.25, and H to O within 1.3. Against PySCF's r²SCAN with all electrons in 11 small molecules, the gradients at In, Ga and Zn were on average 10 to 12% too small with the usual potentials, and 2 to 4% with semicore ones, which free the next s and p shells. With either they were about 4% too small at O, and 3% too large at H. In four cells of amorphous InGaZnO₄, semicore potentials raised In's by 10%, Ga's by 9% and Zn's by 4%. No value here is corrected for that. In five defects' cells with the usual potentials, a cutoff of 600 eV or four k-points moved an element's in r²SCAN by under 1% on average. No larger cell was tried, and no second code has repeated a film. Against seven measured couplings of Zn, Ga and O in crystalline oxides and hydroxides, r²SCAN's median miss was 20%, which misses our bar of 15%, LAK's 20% and HSE06's 18%. r²SCAN's were 20 to 26% too small at three Ga, 43% at the one Zn, and up to 17% too large at three O. With semicore potentials, which we tried afterwards, its median miss was 18%. We found none at In or H, or in a film."], "members": [{"member": "cell 4, site 127, Ga 32 (4 O)", "r²SCAN": 20.5, "LAK": 20.6, "HSE06": 21.3}, {"member": "cell 6, site 86, Ga 47 (4 O)", "note": "Its form lies over another that a wider search found at its site. Its form relaxes to another structure in HSE06.", "r²SCAN": 26.8, "HSE06": 28.2}]}]}